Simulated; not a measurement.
{"formula": "Sc4FeAu", "space_group": "C2/c", "property": "a calculation that gave no result", "of": {"calculation": "a Mössbauer calculation", "settings": {"element": "Fe"}}, "method": {"name": "a Mössbauer calculation, for the crystal as relaxed in r²SCAN", "program": "dft"}, "notes": ["The remaining notes are on the crystal's structure and ground state.", "r²SCAN puts the magnetic metals Cr, Fe and Co too low in energy beside many of their compounds, so one that has been made can seem unstable, most of all where that element is among its competing phases.", "r²SCAN can give a metal moments that are too large, or that the real one lacks, and can choose the wrong order."], "structure": {"cell": {"a": 7.91, "b": 11.727, "c": 5.539, "beta": 106.05}, "sites": [["Sc", "8f", 0.1048, 0.1731, 0.0431], ["Sc", "8f", 0.2099, 0.4232, 0.3989], ["Fe", "4e", 0, 0.0012, 0.25], ["Au", "4e", 0, 0.63, 0.25]], "relaxed_in": "r²SCAN", "starting_structure": "a calculated one from the Alexandria database"}, "ground_state": {"method": "r²SCAN", "program": "dft", "energy_above_hull_meV_per_atom": 101, "magnetic_order": "antiferromagnetic"}, "notes_on_the_results": {"notes": ["The electrons settled in another state when they were calculated again."]}, "run_times": {"this_calculation": ["r²SCAN single point with electric field gradients, 3 runs (24 atoms, 384 k-points, spin-polarised): 4.0 to 13 min each on 16 vCPUs (AMD EPYC), summing to 22 min."]}}